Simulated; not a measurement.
{"film": "amorphous Y₂O₃", "guest": "Pt", "method": "Plane-wave PAW DFT in our DFT code, at Γ, in fixed periodic cells with one added atom of the guest. Many starts were proposed by a learned potential, and r²SCAN found every structure here, with a cutoff of 330 eV, coarse grids and a held total spin. Energies are single points at those structures, with a free spin and the program's search for lower electronic states, in r²SCAN, r²SCAN+rVV10 and PBEsol at 570 eV, and in HSE06 and DD-PBE0 at 510 eV. (The cutoffs are smooth, and the program's warnings quote their upper ends, 10% higher.) Another method may prefer another site, spin or path than r²SCAN's. DD-PBE0 is PBE0 with 1/ε∞ of exact exchange, here 0.26. A full shell with a wide gap was tested for a magnetic state only in r²SCAN. There is no spin–orbit coupling, and no thermal or zero-point term. A cell's highest filled and lowest empty Kohn–Sham levels are given where they lie at the guest, shifted for its images, which can put them outside the gap.", "cells": "The film is modelled by 6 periodic cells, with no surface, which were chosen from 12 for a low energy and a wide gap. First the learned potential PET-MAD-S 1.6 quenched them from the melt at a median rate of about 600 K/ps, with springs to keep hot anions from pairing. r²SCAN, in an earlier build of our DFT code, then aged each by keeping whichever of over 100 local disturbances lowered it, and r²SCAN+rVV10 relaxed it to zero stress. This record uses 2 of them.", "check_against_measurements": "We found no measured energy of solution or charge level to check these against. Ten ions' bonds in silica, two silicate glasses and As₂Se₃ were a mean of 3.7% from those in X-ray absorption, and mostly too long, which missed our mark of 3%. The measured ions have compensating charges nearby, which these lack, and six are in a glass of another composition.", "known_errors": "Cells scatter by a median 0.14 eV, and in 10 trials another seed's first search moved the stablest energy by a mean of 0.15 eV (each about 6% of a typical one), and at worst by 0.65 eV. In cells four times as large, 9 energies at charge +1 moved by a mean of 0.02 eV (about 1%), 16 at +2 by 0.10 eV (2%), and 10 at higher charges by 0.25 eV (5%), and at worst by 0.53 eV. About a tenth of charged sites have a potential that is centred away from the guest, and can be further off. VASP's r²SCAN, at the same structures, differed from 21 energies of solution by a mean of 0.04 eV (1.5%). A search twice as hard found a site over 0.1 eV lower for 16 of 81 charges, and ended that much higher for 3. Real films have rarer and deeper sites, and other defects, than a few small cells do, and their density may differ.", "film_alone": {"atoms_in_a_cell": {"O": 63, "Y": 42}, "density_g_per_cm3": 5.17, "r²SCAN_permittivity_at_Γ_as_a_median_of_three_cells": {"static": 17.87, "optical": 3.85}, "gap_at_Γ_eV": {"r²SCAN": 4.31, "r²SCAN+rVV10": 4.23, "PBEsol": 3.71, "HSE06": 5.28, "DD-PBE0": 6.1}}, "definitions": "An energy of solution is that of moving one atom from its own crystal (fcc Pt, relaxed in each semilocal method on a dense mesh), or from the vacuum, to the lowest site found in a cell. Any electrons go to or from the middle of that method's gap. A real contact sets another Fermi level, and each eV higher adds the charge × 1 eV, so a negative energy needn't mean that the metal dissolves. A charge is the whole cell's, and needn't be the guest's oxidation state. Its images are corrected by Kumagai and Oba's scheme. Charges from −1 to +4 were tried. A learned potential relaxed over 100 starts in a cell, in its voids and its bonds, and at each charge r²SCAN relaxed the lowest few and some others. In cell 2 r²SCAN also started from low sites found there for Rh and Ru. The guest replaces no atom, so a slow reaction with the film could end lower. A charge has values only if r²SCAN leaves no loose electron, hole or spin in the film in at least half of the cells, though the film's own bonds may take up or give a pair of electrons. A level under 0 or over the gap lies in a band. Two of the film's atoms count as bonded up to 0.33 Å over their covalent radii's sum, unless both are Si, Ge, B or P and they share two or more N, O or C neighbours. A bond is listed as broken or made only if their distance also changes by over 0.5 Å, and a metal's contacts with metals, Si or Ge aren't listed.", "stablest_charge_at_mid-gap": {"r²SCAN": "0", "r²SCAN+rVV10": "+2", "PBEsol": "+2", "HSE06": "+2", "DD-PBE0": "+2"}, "its_mean_energy_of_solution_eV": {"from_its_crystal": {"r²SCAN": 1.0, "r²SCAN+rVV10": 0.89, "PBEsol": 0.82}, "from_the_free_atom": {"r²SCAN": -4.67, "r²SCAN+rVV10": -5.22, "PBEsol": -5.59, "HSE06": -4.5, "DD-PBE0": -4.57}}, "references'_moments_μB": {"the_free_atom": 2.0}, "mean_charge_levels_over_the_valence_edge_eV": {"r²SCAN": {"+4/+2": 0.41, "+2/0": 2.14, "0/−1": 3.65}, "r²SCAN+rVV10": {"+4/+2": 0.41, "+2/0": 2.13, "0/−1": 3.63}, "PBEsol": {"+4/+2": 0.29, "+2/0": 1.93, "0/−1": 3.54}, "HSE06": {"+4/+2": 1.09, "+2/0": 2.92, "0/−1": 4.58}, "DD-PBE0": {"+4/+2": 1.52, "+2/0": 3.37, "0/−1": 5.03}}, "methods_agree_on": {"the_stablest_charge": false, "the_sign_from_its_crystal": true, "the_sign_from_the_free_atom": true}, "by_charge": {"−1": {"mean_from_its_crystal_eV": {"r²SCAN": 2.5, "r²SCAN+rVV10": 2.43, "PBEsol": 2.66}, "mean_from_the_free_atom_eV": {"r²SCAN": -3.17, "r²SCAN+rVV10": -3.68, "PBEsol": -3.75, "HSE06": -1.99, "DD-PBE0": -1.95}, "r²SCAN_lowest_sites": {"cell 1": {"from_its_crystal_eV": 2.36, "charge_correction_in_that_eV": 0.04, "film's_bonds_changed": {"broken": {"Y–O": 7}, "made": {"Y–O": 5}}, "neighbours_Å": "O 2.18, O 2.46, Y 2.83, Y 2.91, Y 2.92, Y 3.20", "guest's_Bader_charge_e": -0.8, "cell's_moment_μB": 1.0, "guest's_Hirshfeld_moment_μB": 0.55, "highest_filled_level": {"over_the_film's_valence_edge_eV": 0.89, "share_on_the_guest": 0.48}, "lowest_empty_level": {"over_the_film's_valence_edge_eV": 2.17, "share_on_the_guest": 0.55}, "atoms_within_3.6_Å_of_the_guest_xyz": "O 0.35 -1.14 1.83; O -2.26 -0.95 0.17; Y 2.44 0.71 1.23; O 0.26 -2.53 -1.40; Y -0.01 2.84 0.63; Y -1.06 -0.98 -2.54; Y 1.57 -2.59 0.41; Y 1.77 1.75 -2.02; Y -3.00 0.88 1.16; Y -0.34 0.57 3.28; O 1.24 1.88 2.51; O -1.43 2.24 2.12; O -2.55 2.41 -0.35; Y -1.89 -2.31 1.90; O 2.31 2.72 0.12; O 0.16 0.75 -3.49"}, "cell 2": {"from_its_crystal_eV": 2.63, "charge_correction_in_that_eV": 0.08, "film's_bonds_changed": {"broken": {"Y–O": 3}, "made": {"Y–O": 5}}, "neighbours_Å": "O 2.09, Y 2.81, Y 2.97, Y 2.99, Y 3.12", "guest's_Bader_charge_e": -0.78, "cell's_moment_μB": 1.0, "guest's_Hirshfeld_moment_μB": 0.45, "highest_filled_level": {"over_the_film's_valence_edge_eV": 1.31, "share_on_the_guest": 0.42}, "lowest_empty_level": {"over_the_film's_valence_edge_eV": 2.6, "share_on_the_guest": 0.45}, "atoms_within_3.6_Å_of_the_guest_xyz": "O -1.25 0.83 1.45; Y 0.07 -2.25 -1.67; O -2.03 -1.49 -1.41; O 2.35 0.31 1.78; Y -1.94 0.65 -2.15; Y 2.48 -1.58 0.55; Y 0.61 1.76 2.34; O -0.48 2.28 -1.97; O 2.83 -0.19 -1.23; Y 1.32 0.84 -2.69; Y -2.29 -2.45 0.68; O 1.61 2.92 0.79; O 1.26 -3.27 -0.13; O -3.28 1.37 -0.55"}}}, "0": {"mean_from_its_crystal_eV": {"r²SCAN": 1.0, "r²SCAN+rVV10": 0.92, "PBEsol": 0.98}, "mean_from_the_free_atom_eV": {"r²SCAN": -4.67, "r²SCAN+rVV10": -5.19, "PBEsol": -5.44, "HSE06": -3.93, "DD-PBE0": -3.92}, "r²SCAN_lowest_sites": {"cell 1": {"from_its_crystal_eV": 0.84, "film's_bonds_changed": {"broken": {"Y–O": 6}, "made": {"Y–O": 7}}, "neighbours_Å": "O 1.99, O 2.02, Y 2.99", "guest's_Bader_charge_e": -0.31, "cell's_moment_μB": 0, "highest_filled_level": {"over_the_film's_valence_edge_eV": 1.18, "share_on_the_guest": 0.59}, "atoms_within_3.6_Å_of_the_guest_xyz": "O 1.29 -1.01 -1.13; O -1.17 1.12 1.20; Y -0.81 -2.69 1.01; Y -0.98 2.80 -0.41; O 0.93 2.30 -1.69; Y -2.95 -0.04 0.62; Y 2.98 -0.50 0.52; O 2.05 0.94 2.16; O -2.33 -2.03 -0.68; Y -1.15 -1.47 -2.61; Y 2.08 0.51 -2.63; Y 0.13 2.07 2.71; O 0.41 -2.04 2.75"}, "cell 2": {"from_its_crystal_eV": 1.16, "film's_bonds_changed": {"broken": {"Y–O": 6}, "made": {"Y–O": 7}}, "neighbours_Å": "O 2.01, O 2.02, Y 2.71, Y 2.96", "guest's_Bader_charge_e": -0.28, "cell's_moment_μB": 0, "highest_filled_level": {"over_the_film's_valence_edge_eV": 1.02, "share_on_the_guest": 0.6}, "atoms_within_3.6_Å_of_the_guest_xyz": "O -1.21 -1.20 1.07; O 1.14 1.47 -0.79; Y -2.24 1.12 1.02; O 2.19 -0.91 1.57; Y 0.81 -1.85 -2.17; Y 2.98 0.39 -0.15; Y 0.34 -1.57 2.69; Y -2.42 -1.87 -0.68; O -1.62 2.77 -0.39; O 0.20 -0.11 -3.33; O 2.76 -1.66 -1.01; Y 0.80 3.26 0.44; O 1.99 2.03 2.01; O -0.61 -3.28 -1.08"}}}, "+1": {"mean_from_its_crystal_eV": {"r²SCAN": 1.73, "r²SCAN+rVV10": 1.62, "PBEsol": 1.66}, "mean_from_the_free_atom_eV": {"r²SCAN": -3.93, "r²SCAN+rVV10": -4.49, "PBEsol": -4.75, "HSE06": -3.43, "DD-PBE0": -3.46}, "r²SCAN_lowest_sites": {"cell 1": {"from_its_crystal_eV": 1.55, "charge_correction_in_that_eV": -0.01, "film's_bonds_changed": {"broken": {"Y–O": 16}, "made": {"Y–O": 13}}, "neighbours_Å": "O 2.01, O 2.06, O 2.30, O 2.57, Y 3.00", "guest's_Bader_charge_e": 0.17, "cell's_moment_μB": 1.0, "guest's_Hirshfeld_moment_μB": 0.55, "highest_filled_level": {"over_the_film's_valence_edge_eV": 1.97, "share_on_the_guest": 0.45}, "lowest_empty_level": {"over_the_film's_valence_edge_eV": 3.32, "share_on_the_guest": 0.5}, "atoms_within_3.6_Å_of_the_guest_xyz": "O -0.92 -1.74 0.37; O 0.92 1.74 -0.62; O -2.10 0.89 -0.26; O 2.11 -1.47 0.14; Y -0.85 1.90 -2.01; Y 2.29 0.12 -1.77; Y -0.05 -0.18 2.99; Y 0.57 -2.85 -0.75; Y -2.60 -1.06 -1.25; O 1.79 0.94 2.36; Y 0.92 2.80 1.41; O -1.15 2.01 2.52; O 1.38 -1.92 -2.56; O 0.67 0.77 -3.41"}, "cell 2": {"from_its_crystal_eV": 1.91, "charge_correction_in_that_eV": 0.06, "film's_bonds_changed": {"broken": {"Y–O": 4}, "made": {"Y–O": 4}}, "neighbours_Å": "O 2.01, O 2.07, O 2.31, Y 2.83, Y 2.90", "guest's_Bader_charge_e": 0.2, "cell's_moment_μB": 1.0, "guest's_Hirshfeld_moment_μB": 0.58, "highest_filled_level": {"over_the_film's_valence_edge_eV": 1.24, "share_on_the_guest": 0.47}, "lowest_empty_level": {"over_the_film's_valence_edge_eV": 2.64, "share_on_the_guest": 0.54}, "atoms_within_3.6_Å_of_the_guest_xyz": "O -1.47 0.12 1.36; O 1.57 -0.21 -1.34; O 1.79 0.43 1.39; O -1.91 -1.09 -1.43; Y 0.14 -2.00 -1.99; Y 0.06 1.95 2.15; Y 2.80 -1.30 0.25; Y -2.41 -1.97 0.65; O 1.39 -2.90 -0.50; Y 0.94 1.16 -3.01; O 1.16 3.10 0.64; O -0.78 2.46 -2.19; Y -2.28 0.92 -2.32; Y 2.94 1.98 -0.15"}}}, "+2": {"mean_from_its_crystal_eV": {"r²SCAN": 1.03, "r²SCAN+rVV10": 0.89, "PBEsol": 0.82}, "mean_from_the_free_atom_eV": {"r²SCAN": -4.64, "r²SCAN+rVV10": -5.22, "PBEsol": -5.59, "HSE06": -4.5, "DD-PBE0": -4.57}, "r²SCAN_lowest_sites": {"cell 1": {"from_its_crystal_eV": 0.51, "charge_correction_in_that_eV": 0.15, "film's_bonds_changed": {"broken": {"Y–O": 15}, "made": {"Y–O": 13}}, "neighbours_Å": "O 1.97, O 2.02, O 2.04, O 2.06, Y 3.02", "guest's_Bader_charge_e": 0.64, "cell's_moment_μB": 0, "highest_filled_level": {"over_the_film's_valence_edge_eV": 0.51, "share_on_the_guest": 0.47}, "lowest_empty_level": {"over_the_film's_valence_edge_eV": 3.99, "share_on_the_guest": 0.37}, "atoms_within_3.6_Å_of_the_guest_xyz": "O -0.95 -1.68 0.39; O -1.79 0.92 -0.21; O 0.90 1.73 -0.59; O 1.75 -1.08 0.13; Y 2.27 0.20 -1.82; Y -0.83 1.96 -2.04; Y -0.09 -0.12 3.02; Y 0.40 -2.89 -0.83; Y -2.62 -1.00 -1.26; O 1.76 1.00 2.38; Y 0.91 2.86 1.43; O 1.35 -1.90 -2.54; O -1.16 2.07 2.54; O 0.65 0.81 -3.41"}, "cell 2": {"from_its_crystal_eV": 1.54, "charge_correction_in_that_eV": 0.28, "film's_bonds_changed": {"broken": {"Y–O": 6}, "made": {"Y–O": 6}}, "neighbours_Å": "O 1.99, O 2.05, O 2.05, O 2.07", "guest's_Bader_charge_e": 0.67, "cell's_moment_μB": 0, "highest_filled_level": {"over_the_film's_valence_edge_eV": 0.21, "share_on_the_guest": 0.47}, "lowest_empty_level": {"over_the_film's_valence_edge_eV": 3.5, "share_on_the_guest": 0.45}, "atoms_within_3.6_Å_of_the_guest_xyz": "O -1.44 0.17 1.37; O 1.57 0.48 1.22; O 1.50 -0.11 -1.40; O -1.50 -0.71 -1.24; Y 0.23 -1.92 -2.14; Y -0.02 2.07 2.07; Y 2.82 -1.21 0.16; Y -2.44 -1.88 0.58; O 1.41 -2.81 -0.60; O 1.11 3.19 0.53; Y 0.89 1.27 -3.12; O -0.83 2.56 -2.26; Y -2.34 1.05 -2.41; O -1.08 -2.85 1.89; Y 2.90 2.10 -0.29"}}}, "+3": {"mean_from_its_crystal_eV": {"r²SCAN": 2.89, "r²SCAN+rVV10": 2.72, "PBEsol": 2.52}, "mean_from_the_free_atom_eV": {"r²SCAN": -2.77, "r²SCAN+rVV10": -3.39, "PBEsol": -3.9, "HSE06": -2.71, "DD-PBE0": -2.79}, "r²SCAN_lowest_sites": {"cell 1": {"from_its_crystal_eV": 2.3, "charge_correction_in_that_eV": 0.55, "film's_bonds_changed": {"broken": {"Y–O": 15}, "made": {"Y–O": 13}}, "neighbours_Å": "O 1.93, O 1.96, O 1.96, O 1.99, Y 3.06", "guest's_Bader_charge_e": 0.97, "cell's_moment_μB": 1.0, "guest's_Hirshfeld_moment_μB": 0.48, "highest_filled_level": {"over_the_film's_valence_edge_eV": -0.19, "share_on_the_guest": 0.3}, "lowest_empty_level": {"over_the_film's_valence_edge_eV": 0.36, "share_on_the_guest": 0.46}, "atoms_within_3.6_Å_of_the_guest_xyz": "O -0.96 -1.65 0.32; O 0.85 1.68 -0.55; O 1.68 -1.00 0.12; O -1.77 0.87 -0.23; Y 2.29 0.18 -1.90; Y -0.86 1.95 -2.09; Y -0.09 -0.10 3.06; O 1.75 1.01 2.37; Y 0.31 -2.97 -0.91; Y -2.68 -1.03 -1.34; Y 0.91 2.89 1.47; O 1.31 -1.91 -2.54; O -1.15 2.08 2.51; O 0.63 0.79 -3.42"}, "cell 2": {"from_its_crystal_eV": 3.48, "charge_correction_in_that_eV": 0.73, "film's_bonds_changed": {"broken": {"Y–O": 6}, "made": {"Y–O": 6}}, "neighbours_Å": "O 1.90, O 1.97, O 2.02, O 2.05", "guest's_Bader_charge_e": 0.98, "cell's_moment_μB": 1.0, "guest's_Hirshfeld_moment_μB": 0.45, "highest_filled_level": {"over_the_film's_valence_edge_eV": -0.48, "share_on_the_guest": 0.35}, "lowest_empty_level": {"over_the_film's_valence_edge_eV": 0.15, "share_on_the_guest": 0.43}, "atoms_within_3.6_Å_of_the_guest_xyz": "O -1.33 0.10 1.34; O 1.39 -0.09 -1.38; O 1.58 0.47 1.18; O -1.47 -0.70 -1.24; Y 0.02 2.11 2.05; Y 0.20 -1.95 -2.21; Y 2.88 -1.22 0.14; O 1.41 -2.78 -0.65; Y -2.50 -1.98 0.47; O 1.12 3.18 0.48; O -0.83 2.50 -2.29; O -1.08 -2.83 1.81; Y 0.90 1.26 -3.20; Y -2.35 1.02 -2.49"}}}, "+4": {"mean_from_its_crystal_eV": {"r²SCAN": 4.52, "r²SCAN+rVV10": 4.3, "PBEsol": 3.95}, "mean_from_the_free_atom_eV": {"r²SCAN": -1.15, "r²SCAN+rVV10": -1.81, "PBEsol": -2.47, "HSE06": -1.4, "DD-PBE0": -1.5}, "r²SCAN_lowest_sites": {"cell 1": {"from_its_crystal_eV": 3.81, "charge_correction_in_that_eV": 1.03, "film's_bonds_changed": {"broken": {"Y–O": 14}, "made": {"Y–O": 13}}, "neighbours_Å": "O 1.99, O 2.01, O 2.04, O 2.06, O 2.08, O 2.08", "guest's_Bader_charge_e": 1.42, "cell's_moment_μB": 0, "highest_filled_level": {"over_the_film's_valence_edge_eV": -0.37, "share_on_the_guest": 0.36}, "lowest_empty_level": {"over_the_film's_valence_edge_eV": 2.67, "share_on_the_guest": 0.43}, "atoms_within_3.6_Å_of_the_guest_xyz": "O -0.55 -0.90 -1.68; O -0.73 -1.61 0.95; O 0.66 1.75 -0.82; O 1.66 -1.18 -0.27; O -1.85 0.93 -0.21; O 1.00 0.68 1.69; Y 2.01 0.36 -2.01; Y -0.52 -0.32 2.95; Y -0.01 -2.94 -0.73; Y -1.14 1.93 -2.18; Y 0.51 2.87 1.29; Y 3.12 -0.43 1.32; Y -2.94 -0.95 -1.50; O -1.54 2.15 2.43"}, "cell 2": {"from_its_crystal_eV": 5.22, "charge_correction_in_that_eV": 1.16, "film's_bonds_changed": {"broken": {"Y–O": 14}, "made": {"Y–O": 12}}, "neighbours_Å": "O 2.02, O 2.03, O 2.03, O 2.05, O 2.08, O 2.09", "guest's_Bader_charge_e": 1.46, "cell's_moment_μB": 0, "highest_filled_level": {"over_the_film's_valence_edge_eV": -0.73, "share_on_the_guest": 0.23}, "lowest_empty_level": {"over_the_film's_valence_edge_eV": 2.24, "share_on_the_guest": 0.45}, "atoms_within_3.6_Å_of_the_guest_xyz": "O -0.56 -1.76 -0.82; O -1.48 0.66 -1.22; O -1.00 -0.32 1.73; O 0.60 1.80 0.78; O 1.25 0.31 -1.63; O 1.60 -0.72 1.12; Y -0.46 -0.65 -2.88; Y 0.54 -2.88 0.79; Y 2.80 1.21 -0.05; Y -0.94 2.82 -0.70; Y 0.96 0.73 2.84"}}}}, "doubts": ["Some of these results are doubtful; see the notes after them."], "notes_on_the_results": {"doubts": ["At charge 0 in cell 2, the film ends 0.11 eV lower in r²SCAN once the guest is taken out again, and that gain isn't counted.", "At charge +1 in cell 1, the film ends 0.06 eV lower in r²SCAN once the guest is taken out again, and that gain isn't counted.", "At charge +2 in cell 1, the film ends 0.06 eV lower in r²SCAN once the guest is taken out again, and that gain isn't counted.", "At charge +3 in cell 1, the film ends 0.06 eV lower in r²SCAN once the guest is taken out again, and that gain isn't counted."]}, "run_times": ["the guest's starting places, by geometry alone, 2 runs: 4 to 5 s each on 4 vCPUs (AMD EPYC 9755).", "relaxations with a learned potential, and not DFT, 24 runs (106 atoms): 3 to 14 s each on one shared H100.", "relaxations at each charge, in r²SCAN at the searches' cutoff, in our DFT code, 2 runs (106 atoms): 233 to 241 s each on one H100.", "single points in r²SCAN, then r²SCAN+rVV10, then PBEsol, with the search for lower states, in our DFT code, 14 runs (105 to 106 atoms): 119 to 386 s each on 8 vCPUs (AMD EPYC, AMD EPYC 9755).", "single points in HSE06, then DD-PBE0, with the search for lower states, in our DFT code, 2 runs (105 atoms): 14 to 20 s each on one H200.", "relaxations of the film with the guest taken out, in r²SCAN at the searches' cutoff, in our DFT code, 3 runs (105 atoms): 269 to 685 s each on 4 vCPUs (AMD EPYC 9755).", "single points in r²SCAN, with the search for lower states, in our DFT code, 3 runs (105 atoms): 120 to 418 s each on 8 vCPUs (AMD EPYC 9755).", "single points in HSE06, then DD-PBE0, with the search for lower states, in our DFT code, 12 runs (106 atoms): 26 to 51 s each on one H100.", "relaxations at each charge, in r²SCAN at the searches' cutoff, in our DFT code, 6 runs (106 atoms): 305 to 1,353 s each on 4 vCPUs (AMD EPYC 9755).", "the free atom in r²SCAN, in our DFT code (1 atoms): 597 s on 8 vCPUs (Intel Xeon).", "the free atom in r²SCAN+rVV10, in our DFT code (1 atoms): 1,055 s on 8 vCPUs (Intel Xeon).", "the free atom in PBEsol, in our DFT code (1 atoms): 42 s on 8 vCPUs (AMD EPYC).", "the free atom in HSE06, in our DFT code (1 atoms): 280 s on 8 vCPUs (Intel Xeon).", "the free atom in DD-PBE0, in our DFT code (1 atoms): 103 s on 8 vCPUs (AMD EPYC 9755).", "the guest's own crystal, relaxed in r²SCAN, in our DFT code (1 atoms): 18 s on 8 vCPUs (Intel Xeon).", "the guest's own crystal, relaxed in r²SCAN+rVV10, in our DFT code (1 atoms): 19 s on 8 vCPUs (Intel Xeon).", "the guest's own crystal, relaxed in PBEsol, in our DFT code (1 atoms): 13 s on 8 vCPUs (Intel Xeon)."]}